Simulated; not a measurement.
{"formula": "WRh2", "space_group": "Pnma", "property": "orbital make-up of the electronic states", "method": {"name": "r²SCAN, with Löwdin's projections of the states", "program": "our DFT code", "known_error": "In our tests on 61 crystals, our DFT code and VASP agreed within 0.05 eV on a centre and 1 point on a share nine times in ten, but another choice of orbitals often changes a share by 10 to 60% of itself, and typically moves a centre by 0.1 eV, or by 0.3 for an early metal's d and 0.7 for a metal's p."}, "notes": ["Our DFT code projects the states on free atoms' orbitals, made orthogonal by Löwdin's method, and our own script averages over energy, so counts and shares are approximate.", "A shell's centre is the mean energy of the middle 80% of its filled states, over all its element's atoms, and its marks are the means around their 10% and 90% points. Its count includes its share of the bonds, so a formally empty shell has one too.", "Energies are from the Fermi level, and states are counted down to −12 eV, or −17 for W 5d. A shell may have gaps between its marks, so its centre is a mean and needn't be a level. Weight in a distant band can pull a mark far out, and the centre too.", "Densities of states are of both spins, and are converged to about 5%, except beside narrow peaks and in dips. Those at the Fermi level are averaged over about 0.1 eV, so beside a steep edge they take in its tail.", "The rest of the states lies in shells that aren't named, such as most elements' outer s, or in no orbital, as between the atoms. Most metals' empty p shells aren't projected on, so their neighbours' counts and shares take in part of that weight.", "These states are calculated without spin–orbit coupling, which would split W 5d."], "values": {"filled_shells": {"W 5d": {"electrons_per_atom": 4.8, "centre_eV": -3.25, "lower_mark_eV": -5.8, "upper_mark_eV": -0.8}, "Rh 4d": {"electrons_per_atom": 8.2, "centre_eV": -3.39, "lower_mark_eV": -5.7, "upper_mark_eV": -1.2}}, "states_at_the_fermi_level_per_eV_per_atom": 0.49, "mean_states_per_eV_per_atom_in_ranges_from_the_fermi_level": {"−1.5 to 0 eV": 0.85, "−0.3 to 0 eV": 0.32, "0 to 0.3 eV": 0.63, "0 to 1.5 eV": 0.76}, "shares_at_the_fermi_level_percent": {"Rh 4d": 58, "W 5d": 31, "the rest": 11}, "states_at_the_fermi_level_per_eV_per_atom_of_its_element": {"W 5d": 0.45, "Rh 4d": 0.42}}, "structure": {"cell": {"a": 4.774, "b": 4.344, "c": 8.262}, "sites": [["W", "4c", 0.1704, 0.25, 0.1545], ["Rh", "4c", 0.1571, 0.25, 0.8285], ["Rh", "4c", 0.1665, 0.25, 0.4917]], "relaxed_in": "r²SCAN", "starting_structure": "a calculated one from the Alexandria database"}, "ground_state": {"method": "r²SCAN", "program": "our DFT code", "energy_above_hull_meV_per_atom": 0, "magnetic_order": "none"}, "notes_on_the_results": {"notes": ["Within 1.5 eV of the Fermi level the density of states, per eV and atom and averaged over about 0.1 eV, is highest (1.25) at −0.95 eV. Within 1.5 eV of the Fermi level it is lowest (0.29) at −0.15 eV."]}, "run_times": {"this_property": ["Our DFT code, r²SCAN single point with density of states (12 atoms, 320 k-points, 1,680-point k-mesh for the density of states): 37 s on 16 vCPUs (AMD EPYC)."]}}